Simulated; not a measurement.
{"formula": "CsPbI2Br", "space_group": "Pnma", "property": "relaxed structure and ground state", "method": {"name": "rev-vdW-DF2", "program": "VASP 6.6.1", "in_general": "The crystal is relaxed with density functional theory in VASP, a plane-wave PAW code, using rev-vdW-DF2, a nonlocal van der Waals functional, with spin. DFT starts from a learned potential's guess (PET-MAD or PET-OMat) where that lies near the starting structure, and from the starting structure too where the guess goes far. A few collinear magnetic orders are tried wherever a moment survives, and the relaxation keeps the starting symmetry unless such an order lowers it. All this is at 0 K, for perfectly ordered crystals, without zero-point energy, spin–orbit coupling or a Hubbard U. VASP gives the energies, forces and stresses, and our own optimiser moves the atoms and the cell, with the stress corrected for the finite cutoff.", "caveats": ["Spin–orbit coupling, which is left out, may narrow this gap. In our tests on 186 insulators with lead, pooled over methods from PBE and r²SCAN to hybrids and G₀W₀, it took 0.3 eV off the gap in the median, and up to 1.4.", "The real perovskite has I and Br mixed. This is an ordered model of it."]}, "structure": {"cell": {"a": 9.043, "b": 11.655, "c": 8.495}, "sites": [["Cs", "4c", 0.0861, 0.25, 0.5006], ["Pb", "4a", 0, 0, 0], ["I", "8d", 0.1994, 0.55, 0.6926], ["Br", "4c", 0.4792, 0.25, 0.5912]], "relaxed_in": "rev-vdW-DF2", "starting_structure": "a guess, made by putting Br on a third of the I sites of the black orthorhombic CsPbI3 from the Crystallography Open Database", "before_relaxation": {"space_group": "Pnma", "cell": {"a": 8.708, "b": 12.264, "c": 8.427}, "sites": [["Cs", "4c", 0.0616, 0.25, 0.4799], ["Pb", "4a", 0, 0, 0], ["I", "8d", 0.1987, 0.5327, 0.6955], ["Br", "4c", 0.497, 0.25, 0.5646]]}}, "values": {"volume_Å3_per_atom": 44.77, "density_g_per_cm3": 5.0, "formation_energy_eV_per_atom": -1.128, "band_gap_eV": 1.88, "least_direct_gap_eV": 1.88, "magnetic_order": "none"}, "notes_on_the_results": {"notes": ["Relaxed CsPbI₂Br: space group Pnma, 20 atoms in the primitive cell, 44.77 Å³ per atom, 5.00 g/cm³", "Neighbours: Cs has 2 Br at 3.60 and 3.64 Å and 6 I (2 at 3.85, 2 at 3.99 and 2 at 4.01 Å). Pb has 2 Br at 3.02 Å and 4 I at 3.23 Å [PbBr₂I₄ octahedron]. I has 2 Pb at 3.23 Å (148° apart) and 3 Cs (1 at 3.85, 1 at 3.99 and 1 at 4.01 Å). Br has 2 Pb at 3.02 Å (149° apart) and 2 Cs at 3.60 and 3.64 Å.", "DFT ends in this structure both from the starting structure and from a learned potential's guess.", "Formation energy: −1.128 eV per atom, from bcc Cs (space group Im-3m), fcc Pb (space group Fm-3m), solid I₂ (space group Cmce) and solid Br₂ (space group Cmce).", "Magnetism: no moments survive from a start with parallel spins.", "Band gap (rev-vdW-DF2): 1.88 eV, direct, at Γ. Spin–orbit coupling, which is left out, may narrow this gap. In our tests on 186 insulators with lead, pooled over methods from PBE and r²SCAN to hybrids and G₀W₀, it took 0.3 eV off the gap in the median, and up to 1.4."]}, "run_times": {"this_calculation": ["The learned potential PET-MAD, first guess at the structure, which DFT may not use (20 atoms): 11 s on 4 vCPUs (AMD EPYC).", "VASP, rev-vdW-DF2 single point, 2 runs (20 atoms, 8 k-points, spin-polarised, light settings): 2.0 to 2.8 min each on 32 vCPUs (AMD EPYC).", "The learned potential PET-OMat, finite-difference Hessian to precondition DFT's relaxation, 3 runs (20 atoms): 9 to 11 s each on 4 vCPUs (AMD EPYC), summing to 30 s.", "VASP, rev-vdW-DF2 relaxation, 3 runs (20 atoms): from 7.3 min (8 k-points, 5 steps) to 12 min (4 k-points, 9 steps) on 32 vCPUs, summing to 27 min.", "VASP, rev-vdW-DF2 single point with band energies (20 atoms, 18 k-points, bands at 51 k-points): 7.3 min on 32 vCPUs (Intel Xeon).", "Together these used 21 vCPU-hours."]}}